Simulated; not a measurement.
{"formula": "ZnAlPSe", "space_group": "R3m", "property": "point defect", "of": {"defect": "C on P's site"}, "method": {"name": "HSE06 supercell at one k-point, with the atoms held where r²SCAN left them after a search in PBEsol, and corrected for its size", "program": "VASP 6.6.1, with our DFT code for the band gap and the permittivities, and pydefect 0.10.1 for the correction"}, "notes": ["Charges from +1 to −1 were calculated, in a supercell of 48 atoms whose images lie 10.4 Å apart. There, at one mean-value k-point, away from Γ, VASP relaxed eight defect structures with PBEsol, and then, with r²SCAN, the best at each charge that the defect held. A relaxation stops, often at its first step in the second functional, once it is predicted to gain under 4 meV more in the first or 8 meV in the second, and that gain is counted. One that runs out of steps may have up to 50 meV left. The size correction (after Kumagai and Oba) uses a static permittivity of 9.4 to 9.6 by axis.", "Only the nearest neighbours are listed, so longer bonds may be left out.", "The remaining notes are on the crystal's structure and ground state.", "The gap in r²SCAN is typically 20 to 30% too narrow, by our tests."], "caution": "Some of these results are doubtful; see the notes after them.", "structure": {"cell": {"a": 3.924, "c": 19.337}, "sites": [["Zn", "3a", 0, 0, 0], ["Al", "3a", 0, 0, 0.4908], ["P", "3a", 0, 0, 0.1207], ["Se", "3a", 0, 0, 0.617]], "relaxed_in": "r²SCAN", "starting_structure": "a calculated one, made by putting other elements into a structure from the Materials Project or the Crystallography Open Database and relaxing it with the learned potential PET-OMat"}, "values": {"host_band_gap_eV": 2.91, "stable_charges": [0, -1], "transition_levels": [{"charges": "0/-1", "above_valence_band_eV": 0.09, "below_conduction_band_eV": 2.82, "kind": "shallow acceptor"}]}, "ground_state": {"method": "r²SCAN", "program": "our DFT code", "energy_above_hull_meV_per_atom": 9, "magnetic_order": "none"}, "notes_on_the_results": {"notes": ["VASP then ran HSE06 on two of the defect's structures and on the perfect cell, with the atoms held. Those are the states that were stable in r²SCAN or might become so, and the hybrid hasn't tested any other charge. The valence-band top is the perfect cell's highest level, moved by r²SCAN's step from its k-point to the true top, and the gap of 2.9 eV is HSE06's by our DFT code.", "As the Fermi level rises through the gap, the defect's charge goes from 0 to −1. (0/−1) is shallow: no deeper state of its hole was found, and a hydrogen-like model with a calculated band mass of 0.62 free-electron masses binds it by roughly 0.094 eV. No positive state was found to be stable in the gap.", "Counting from the valence-band top, the study from r²SCAN's energies, in the same gap, has (0/−1) shallow, about 0.094 eV from the valence-band top by a hydrogen-like model.", "At a charge of −1, it has 3 Al at 2.00 Å and 1 Zn at 2.03 Å, where P had 1 Zn at 2.33 Å and 3 Al at 2.37 Å.", "In HSE06 some of the charge is in a band at a charge of 0, so that state is left out.", "These further numbers aren't settled. A state at a charge of 0 isn't counted, since some of the charge is in a band. If it is counted, then by HSE06's own states, at 0 and −1, (0/−1) lies 0.31 eV above the valence-band top. The energy of so spread a hole depends on the cell. At its one k-point, the perfect crystal's highest filled level lies 0.10 eV below the valence-band top, and the hole gains up to 0.13 eV by exchange with itself.", "A shallow level's depth isn't the hybrid's own, since the model takes its mass and permittivity from the study in r²SCAN. HSE06 often makes so wide a gap too narrow, by a few tenths of an eV or, in the widest, by over 2 eV, so levels may lie further from one edge or both than is given, and one just inside the true gap may be missed."], "on_the_method": {"known_error": "Only two deep acceptors' levels were checked, which were 0.06 and 0.13 eV deeper than measured."}}, "run_times": {"this_property": ["Our DFT code, r²SCAN single point (4 atoms, 108 k-points): 4 s on 4 vCPUs (Intel Xeon 6975P-C).", "Our DFT code, HSE06 single point (4 atoms, 108 k-points): 13 s on 16 vCPUs (AMD EPYC).", "Our DFT code, r²SCAN single point with band energies (4 atoms, 256 k-points, bands at 4 k-points): 7 s on 4 vCPUs (AMD EPYC).", "Our DFT code, r²SCAN DFPT Γ-point phonons, permittivity and Born charges with their ground state (4 atoms, 196 k-points, further k-points of its own for the field's response): 34 s on 4 vCPUs (AMD EPYC).", "pydefect, finite-size charge corrections, 8 runs: 2 to 3 s each on 4 vCPUs (AMD EPYC), summing to 17 s.", "Its runs, timed or not, include those on the perfect crystal, and the semilocal search for the defect's structures."]}}